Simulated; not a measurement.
{"formula": "Bi4Ti3O12", "space_group": "Pc", "property": "Pockels effect", "method": {"name": "r²SCAN perturbation theory for χ⁽²⁾, the Raman tensors, the Born charges and the vibrations at Γ, in a clamped cell at 0 K and at low optical frequency", "program": "The DFT code, with our own scripts for combining those by Veithen, Gonze and Ghosez's formula", "known_error": "In our tests on ten bulk crystals with gaps over 1.5 eV in r²SCAN, a main entry was typically 16% from the measured one and 0.6 to 1.3 times it, but three or four times off against films of AlN and GaN, and other entries were rougher."}, "notes": ["r is in Voigt's notation, with x along a, y along b and z normal to both. Symmetry gives the entries that aren't listed, and all change sign in the inverted crystal.", "Each largest value is over all polarisations of the light and directions of the field. The field's sense, which isn't given, is the one that makes r positive, and its parts' signs follow that.", "A field E changes the refractive index n by −n³rE/2.", "The electrons' and the ions' parts are given for the six largest entries only.", "Where a cation has a lone pair, as Pb, Bi and Sn can, r²SCAN can greatly overstate the polar distortion, as it did in PbTiO₃ and Sn₂P₂S₆.", "The tests that give the known error had no compound of Bi.", "The values leave out spin–orbit coupling.", "The remaining notes are on the crystal's structure and ground state.", "With spin–orbit coupling a gap in r²SCAN is usually too narrow, so it needn't be nearer the real one than the gap without."], "caution": "The crystal's structure or ground state is in some doubt; see the notes after the results.", "values": {"largest_r_pm_per_V": 15.3, "largest_n3r_pm_per_V": 231, "largest_n3r_over_the_permittivity_along_the_field_pm_per_V": 4.56, "of_the_largest_r": {"light_polarised": "along c", "field": "at θ = 2° from z and φ = 180° from x", "electrons_part_pm_per_V": 1.7, "ions_part_pm_per_V": 13.6, "clamped_permittivity_along_the_field": 50.7, "vibrations_that_give_most": [{"frequency_cm-1": 278, "part_pm_per_V": 4.39, "kinetic_energy": "61% on O and 37% on Ti"}, {"frequency_cm-1": 130, "part_pm_per_V": 4.02, "kinetic_energy": "49% on O, 30% on Bi and 21% on Ti"}]}, "r_pm_per_V": {"r33": -14.9, "r23": -8.36, "r13": -4.78, "r42": -3.57, "r51": 3.04, "r62": 1.95, "r53": 1.87, "r31": 1.62, "r21": -0.31, "r11": -0.15}, "electrons_parts_pm_per_V": {"r33": -1.68, "r23": -0.02, "r13": -0.33, "r42": -0.02, "r51": -0.33, "r62": -0.09}, "ions_parts_pm_per_V": {"r33": -13.2, "r23": -8.34, "r13": -4.45, "r42": -3.55, "r51": 3.36, "r62": 2.03}, "refractive_indices_for_light_polarised": {"at θ = 64° from z and φ = 0° from x": 2.461, "at θ = 26° from z and φ = 180° from x": 2.475, "along b": 2.559}}, "measured": ["Measured on Bi4Ti3O12 (phase not stated): refractive index 2.59 (single crystal).", "Measured on Bi4Ti3O12 (phase not stated): refractive index 2.6725 (at 589 nm)."], "structure": {"cell": {"a": 16.789, "b": 5.41, "c": 5.464, "beta": 99.33}, "sites": [["Bi", "2a", 0, 0.227, 0], ["Bi", "2a", 0.154, 0.2712, 0.5815], ["Bi", "2a", 0.4459, 0.2464, 0.7437], ["Bi", "2a", 0.7114, 0.25, 0.8803], ["Ti", "2a", 0.3225, 0.2508, 0.2317], ["Ti", "2a", 0.5814, 0.2524, 0.3573], ["Ti", "2a", 0.8346, 0.252, 0.49], ["O", "2a", 0.0782, 0.4896, 0.8176], ["O", "2a", 0.0784, 0.01, 0.3177], ["O", "2a", 0.2183, 0.3041, 0.1861], ["O", "2a", 0.3347, 0.0352, 0.5378], ["O", "2a", 0.3584, 0.4838, 1.0006], ["O", "2a", 0.4656, 0.1856, 0.348], ["O", "2a", 0.5661, 0.4633, 0.6677], ["O", "2a", 0.6004, 0.0267, 0.1244], ["O", "2a", 0.6983, 0.3229, 0.4671], ["O", "2a", 0.8001, 0.0282, 0.2177], ["O", "2a", 0.8276, 0.4515, 0.8026], ["O", "2a", 0.9397, 0.191, 0.5527]], "relaxed_in": "r²SCAN", "starting_structure": "a calculated one from the Materials Project"}, "ground_state": {"method": "r²SCAN", "program": "dft", "energy_above_hull_meV_per_atom": 0, "magnetic_order": "none"}, "notes_on_the_results": {"notes": ["The electrons' response keeps r²SCAN's own gap, which is about 2.8 eV on its k-mesh, though a mesh can miss the band edges. The cell is clamped, as above its acoustic resonances, so the part that a piezoelectric strain adds is left out.", "The product n³r is largest for about the same light and field as r.", "The ratio of n³r to the clamped permittivity along the field is largest for about the same light and field as r.", "The remaining notes are on the crystal's structure and ground state.", "The ground state's band edges weren't searched for again with spin–orbit coupling, so its gap with that may be too wide.", "Without spin–orbit coupling, a wide gap in r²SCAN of an oxide of Bi is typically within about 10% of the measured edge of absorption."]}, "run_times": {"this_property": ["r²SCAN DFPT Raman tensors and χ⁽²⁾ with their ground state (38 atoms, 50 k-points, 50-point k-mesh for the density and further k-points of its own for the field's response): 11 min on 16 vCPUs (AMD EPYC).", "r²SCAN DFPT Γ-point phonons, permittivity and Born charges with their ground state (38 atoms, 40 k-points, further k-points of its own for the field's response): 6.8 min on 16 vCPUs (AMD EPYC).", "r²SCAN DFPT Γ-point phonons with their ground state (38 atoms, 120 k-points): 25 min on 16 vCPUs (AMD EPYC).", "Together these used 11 vCPU-hours."]}}